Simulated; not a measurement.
{"formula": "Co5Pt", "space_group": "Cm", "property": "relaxed structure and formation energy", "method": {"name": "r²SCAN", "program": "dft", "known_error": "On magnetic metals in our tests, it missed measured formation enthalpies by 0.08 eV per atom and volumes by 2% on average. Its competing phases and elements may have used any of our builds. Put on one zero, their energies agreed within 0.13 meV per atom in nine of ten, but about one magnetic run in fifty ended in another state."}, "notes": ["A learned potential took the relaxation's first steps, and DFT finished it. No distortion of lower symmetry was looked for, except any that an order of spins or orbitals brings, so the crystal may be unstable against one.", "The values with spin–orbit coupling rest on a further run, with no atom moved and the spins started along c. All the others leave it out.", "The hull is built from a list of measured and predicted phases of these elements, in the same method. Most of those were relaxed by a learned potential and then loosely by DFT, which in a few left the potential's cell as it was.", "In our tests the cohesive energies of 22 transition metals missed by 0.4 eV per atom on average, and a compound carries its elements' errors in proportion.", "The states at the Fermi level are averaged over about 0.1 eV.", "A label such as Co1 counts that element's sites, in the structure's order.", "The formation energy is relative to ferromagnetic fcc Co (lower in r²SCAN than its usual form) and fcc Pt.", "r²SCAN puts the magnetic metals Cr, Fe and Co too low in energy beside many of their compounds, so one that has been made can seem unstable, most of all where that element is among its competing phases. In our tests, the formation energies of CoSb, Co₂P, Zr₂Co, HfCo₂, FeGe, FeSi and Cr₃Si lay about 0.1 to 0.2 eV per atom above measured ones, but those of Pt's alloys with Cr or Fe (CrPt₃, FePt, FePt₃ and Fe₃Pt) lay about as far below.", "r²SCAN can give a metal moments that are too large, or that the real one lacks, and can choose the wrong order."], "caution": "Some of these results are doubtful; see the notes after them.", "values": {"formation_energy_eV_per_atom": -0.012, "energy_above_hull_meV_per_atom": 66, "cohesive_energy_eV_per_atom": 4.9, "band_gap_eV": 0.0, "states_at_fermi_level_per_eV_per_atom": 0.77, "unenhanced_sommerfeld_coefficient_mJ_per_K2_per_mol_of_atoms": 1.82, "density_g_per_cm3": 11.68, "volume_Å3_per_atom": 11.61, "magnetic_order": "ferromagnetic", "kind_of_order_is_decided_in_this_method": true, "net_moment_μB_per_formula_unit": 9.6, "formation_energy_with_spin_orbit_eV_per_atom": -0.011, "band_gap_with_spin_orbit_eV": 0.0, "states_at_fermi_level_with_spin_orbit_per_eV_per_atom": 0.8, "dimensions_of_bonding": 3, "is_polar": true, "nearest_neighbours_Å": {"Co–Co": 2.41, "Co–Pt": 2.53}, "neighbours": {"Co1": "9 Co at 2.49 to 2.68 Å and 3 Pt (1 at 2.53 and 2 at 2.55 Å) [anticuboctahedron]", "Co2": "10 Co at 2.42 to 2.68 Å and 2 Pt at 2.58 Å [anticuboctahedron]", "Co3": "10 Co at 2.41 to 2.63 Å and 2 Pt at 2.59 Å [anticuboctahedron]", "Co4": "10 Co at 2.41 to 2.61 Å and 2 Pt at 2.61 Å [anticuboctahedron]", "Co5": "11 Co at 2.44 to 2.61 Å and 1 Pt at 2.59 Å [anticuboctahedron]", "Pt": "10 Co at 2.53 to 2.61 Å and 2 Pt at 2.61 Å [anticuboctahedron]"}, "lowest_mixture_of_other_formulas": [{"formula": "Co3Pt", "space_group": "P6_3/mmc", "share_of_atoms": 0.667, "formation_energy_eV_per_atom": -0.117, "structure_is_from": "the Materials Project"}, {"formula": "Co", "share_of_atoms": 0.333}], "energy_above_that_mixture_meV_per_atom": 66, "lower_form_from_the_search_of_magnetic_orders": {"space_group": "Cm", "cell": {"a": 9.209, "b": 2.771, "c": 5.825, "beta": 107.69}, "sites": [["Co", "2a", 0, 0, 0], ["Co", "2a", 0.0307, 0, 0.5023], ["Co", "2a", 0.3598, 0, 0.6434], ["Co", "2a", 0.3684, 0, 0.2128], ["Co", "2a", 0.6822, 0, 0.32], ["Pt", "2a", 0.6964, 0, 0.8578]]}}, "structure": {"cell": {"a": 9.284, "b": 2.608, "c": 5.965, "beta": 105.33}, "sites": [["Co", "2a", 0, 0, 0], ["Co", "2a", 0.0505, 0, 0.5781], ["Co", "2a", 0.3425, 0, 0.6477], ["Co", "2a", 0.3896, 0, 0.2693], ["Co", "2a", 0.6693, 0, 0.3303], ["Pt", "2a", 0.718, 0, 0.9218]], "relaxed_in": "r²SCAN", "before_relaxation": {"source": "a calculated one from the Alexandria database", "space_group": "Cm", "cell": {"a": 9.358, "b": 2.609, "c": 6.018, "beta": 104.82}, "sites": [["Co", "2a", 0, 0, 0], ["Co", "2a", 0.0523, 0, 0.5895], ["Co", "2a", 0.34, 0, 0.6501], ["Co", "2a", 0.3933, 0, 0.2765], ["Co", "2a", 0.6687, 0, 0.3333], ["Pt", "2a", 0.7211, 0, 0.9313]]}}, "notes_on_the_results": {"notes": ["The search of magnetic orders also led to another form, with space group Cm and 11.80 Å³ per atom, which is 11 meV per atom lower. That form is ferromagnetic, with moments of up to 2.09 μB within atomic spheres.", "Neighbours in that form: Co1 has 9 Co at 2.42 to 2.85 Å and 3 Pt (2 at 2.61 and 1 at 2.66 Å). Co2 has 10 Co (6 at 2.34 to 2.43 and 4 at 2.77 to 2.89 Å) and 2 Pt at 2.57 Å. Co3 has 10 Co at 2.42 to 2.89 Å and 3 Pt (2 at 2.62 and 1 at 2.97 Å). Co4 has 10 Co at 2.34 to 2.77 Å and 2 Pt at 2.59 Å [distorted anticuboctahedron]. Co5 has 11 Co at 2.43 to 2.77 Å and 1 Pt at 2.73 Å. Pt has 11 Co at 2.57 to 2.97 Å and 2 Pt at 2.77 Å.", "The other values and the later notes are of the crystal, and not of that form.", "Another structure of this formula, one from Alexandria in space group P-62m, lies 20 meV per atom below the crystal. That structure has a formation energy of −0.032 eV per atom and 11.6 Å³ per atom, and is listed with 6 atoms in its primitive cell. On its own mesh of k-points, that structure's gap is zero in r²SCAN."]}, "run_times": {"relaxation_and_ground_state": ["The learned potential PET-OMat, first guess at the structure, which DFT may not use (6 atoms): 8 s on 4 vCPUs (Intel Xeon).", "r²SCAN single point, 22 runs: from 14 s (6 atoms, 120 k-points, spin-polarised) to 51 s (6 atoms, 480 k-points, spin-polarised, light settings) on 4 vCPUs (AMD EPYC), summing to 13 min.", "r²SCAN single point, 27 runs (spin-polarised): from 11 s (12 atoms, 240 k-points, light settings) to 51 s (12 atoms, 756 k-points) on 16 vCPUs, summing to 11 min.", "r²SCAN relaxation, 7 runs (spin-polarised): from 16 s (6 atoms, 480 k-points, 4 steps) to 62 s (12 atoms, 324 k-points, 7 steps) on 16 vCPUs (AMD EPYC), summing to 4.3 min.", "r²SCAN single point with band energies, 2 runs (6 atoms, 1,500 k-points, spin-polarised): 36 s (bands at 437 k-points) and 44 s (bands at 436 k-points) on 16 vCPUs (AMD EPYC).", "r²SCAN single point with density of states (6 atoms, 288 k-points, 2,304-point k-mesh for the density of states, spin-polarised): 29 s on 16 vCPUs (AMD EPYC).", "r²SCAN+SOC single point with density of states (6 atoms, 288 k-points, 2,304-point k-mesh for the density of states): 47 s on 16 vCPUs (AMD EPYC).", "Together these used 5.7 vCPU-hours."]}}